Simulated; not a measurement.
{"series": "Asymmetric high-angle grain boundaries in NiAl (CsCl type)", "what_changes": "the misorientation and the plane, drawn at random from those that fit a small cell, and not from a real film's", "about": "These values are gathered from the members' own records, and the series may have further members that aren't given here. A pair of members is compared in the methods that have both. The methods disagree on it if two put it in opposite orders, each by more than any stated margin, and it's otherwise too close to tell if one is within that margin. Signs are counted likewise. A percentage is null where the mean size is within the margin. Agreement between methods doesn't show that they're right.", "quantities": [{"quantity": "the specific resistance at 300 K, in fΩ m²", "methods_and_checks": ["Plane-wave DFT, of one flat boundary in a small repeat, which r²SCAN relaxed from learned potentials' proposals. A resistance is from the Landauer transmission, and leaves out the perfect crystals' ballistic one. We found no usable measurement of the resistance of a boundary or fault in such a compound. On elemental metals' clean boundaries this method missed its lab check, as in earlier studies, since real polycrystals resisted up to several times as much. These energies haven't been compared with measurements."], "members": [{"member": "asymmetric 21.8° boundary (1 -5 3)/(1 -17 5) (Σ21)", "note": "Atoms in the middle between the two boundaries lie up to 0.2 Å from the crystal's sites, so the junction is strained where it meets the perfect crystals, and a longer cell may give other values. In r²SCAN and PBEsol: a crystal's potential in the slab strays from its bulk's by over 0.15 eV somewhere, so the slab may be too short.", "r²SCAN": 0.65, "PBEsol": 0.619, "LAK": 0.699}, {"member": "asymmetric 22.6° boundary (13 -11 3)/(7 13 -9) (Σ13)", "r²SCAN": 0.65, "PBEsol": 0.619, "LAK": 0.699}, {"member": "asymmetric 26.5° boundary (7 -12 4)/(-13 -6 2) (Σ19)", "note": "In r²SCAN another form, within 0.02 J/m² of this one, resists 7% more.", "r²SCAN": 0.457, "PBEsol": 0.438, "LAK": 0.489}, {"member": "asymmetric 27.8° boundary (2 -8 7)/(-10 4 1) (Σ13)", "note": "In r²SCAN another form, within 0.01 J/m² of this one, resists 5% less.", "r²SCAN": 0.672, "PBEsol": 0.647, "LAK": 0.717}, {"member": "asymmetric 33.6° boundary (-2 -13 5)/(-3 -3 2) (Σ33)", "r²SCAN": 0.911, "PBEsol": 0.88, "LAK": 0.955}, {"member": "asymmetric 35.4° boundary (1 -4 1)/(-11 -4 5) (Σ27)", "r²SCAN": 0.696, "PBEsol": 0.668, "LAK": 0.742}, {"member": "asymmetric 38.8° boundary (-8 -11 10)/(16 -5 -2) (Σ95)", "note": "In r²SCAN another form, within 0.02 J/m² of this one, resists 6% more.", "r²SCAN": 0.894, "PBEsol": 0.863, "LAK": 0.938}, {"member": "asymmetric 40.5° boundary (5 -14 3)/(-5 -13 6) (Σ23)", "r²SCAN": 0.794, "PBEsol": 0.77, "LAK": 0.826}, {"member": "asymmetric 41.0° boundary (1 -11 7)/(3 -3 1) (Σ57)", "note": "In r²SCAN another form, within 0.01 J/m² of this one, resists 18% less.", "r²SCAN": 1.03, "PBEsol": 0.988, "LAK": 1.09}, {"member": "asymmetric 43.1° boundary (3 -15 5)/(13 -9 3) (Σ37)", "note": "In PBEsol: a crystal's potential in the slab strays from its bulk's by over 0.15 eV somewhere, so the slab may be too short.", "r²SCAN": 0.945, "PBEsol": 0.912, "LAK": 0.991}, {"member": "asymmetric 43.2° boundary (5 -8 4)/(-10 -2 1) (Σ35)", "note": "Atoms in the middle between the two boundaries lie up to 0.3 Å from the crystal's sites, so the junction is strained where it meets the perfect crystals, and a longer cell may give other values. In r²SCAN another form, within 0.03 J/m² of this one, resists 11% less. In r²SCAN and PBEsol: a crystal's potential in the slab strays from its bulk's by over 0.15 eV somewhere, so the slab may be too short.", "r²SCAN": 0.691, "PBEsol": 0.658, "LAK": 0.736}, {"member": "asymmetric 44.4° boundary (1 -11 5)/(-1 -1 1) (Σ21)", "r²SCAN": 0.744, "PBEsol": 0.713, "LAK": 0.785}, {"member": "asymmetric 45.0° boundary (4 -4 1)/(-1 -14 10) (Σ99)", "note": "In r²SCAN another form, within 0.04 J/m² of this one, resists 6% less.", "r²SCAN": 0.76, "PBEsol": 0.723, "LAK": 0.815}, {"member": "asymmetric 46.4° boundary (12 -11 5)/(16 -3 -5) (Σ29)", "note": "In r²SCAN and PBEsol: a crystal's potential in the slab strays from its bulk's by over 0.15 eV somewhere, so the slab may be too short.", "r²SCAN": 0.665, "PBEsol": 0.638, "LAK": 0.707}, {"member": "asymmetric 46.8° boundary (1 -12 8)/(14 -3 2) (Σ19)", "note": "In r²SCAN another form, within 0.04 J/m² of this one, resists 10% less.", "r²SCAN": 0.775, "PBEsol": 0.743, "LAK": 0.82}, {"member": "asymmetric 48.2° boundary (5 -7 1)/(-1 -1 1) (Σ15)", "note": "In PBEsol: a crystal's potential in the slab strays from its bulk's by over 0.15 eV somewhere, so the slab may be too short.", "r²SCAN": 0.851, "PBEsol": 0.812, "LAK": 0.909}, {"member": "asymmetric 48.6° boundary (2 -5 0)/(-14 -1 8) (Σ87)", "r²SCAN": 0.714, "PBEsol": 0.684, "LAK": 0.759}, {"member": "asymmetric 48.9° boundary (1 -4 0)/(-10 -2 7) (Σ51)", "note": "In r²SCAN another form, within 0.02 J/m² of this one, resists 7% more.", "r²SCAN": 0.8, "PBEsol": 0.77, "LAK": 0.842}, {"member": "asymmetric 50.1° boundary (2 -3 0)/(-2 8 -7) (Σ39)", "note": "In r²SCAN another form, within 0.01 J/m² of this one, resists 9% more. In PBEsol: a crystal's potential in the slab strays from its bulk's by over 0.15 eV somewhere, so the slab may be too short.", "r²SCAN": 0.743, "PBEsol": 0.713, "LAK": 0.789}, {"member": "asymmetric 51.7° boundary (6 -8 5)/(2 0 -1) (Σ25)", "note": "Atoms in the middle between the two boundaries lie up to 0.2 Å from the crystal's sites, so the junction is strained where it meets the perfect crystals, and a longer cell may give other values. In r²SCAN another form, within 0.02 J/m² of this one, resists 11% less. In r²SCAN and PBEsol: a crystal's potential in the slab strays from its bulk's by over 0.15 eV somewhere, so the slab may be too short.", "r²SCAN": 0.669, "PBEsol": 0.637, "LAK": 0.727}, {"member": "asymmetric 52.2° boundary (3 -4 0)/(2 -11 10) (Σ75)", "note": "Atoms in the middle between the two boundaries lie up to 0.2 Å from the crystal's sites, so the junction is strained where it meets the perfect crystals, and a longer cell may give other values. In r²SCAN another form, within 0.02 J/m² of this one, resists 8% less. In r²SCAN, PBEsol and LAK: a crystal's potential in the slab strays from its bulk's by over 0.15 eV somewhere, so the slab may be too short.", "r²SCAN": 0.72, "PBEsol": 0.686, "LAK": 0.775}, {"member": "asymmetric 52.2° boundary (5 -11 3)/(-5 -9 7) (Σ31)", "note": "Atoms in the middle between the two boundaries lie up to 0.2 Å from the crystal's sites, so the junction is strained where it meets the perfect crystals, and a longer cell may give other values. In r²SCAN another form, within 0.02 J/m² of this one, resists 9% less. In r²SCAN and PBEsol: a crystal's potential in the slab strays from its bulk's by over 0.15 eV somewhere, so the slab may be too short.", "r²SCAN": 0.685, "PBEsol": 0.653, "LAK": 0.731}, {"member": "asymmetric 54.0° boundary (-2 -11 8)/(-4 -1 2) (Σ63)", "note": "Atoms in the middle between the two boundaries lie up to 0.2 Å from the crystal's sites, so the junction is strained where it meets the perfect crystals, and a longer cell may give other values. In r²SCAN, PBEsol and LAK: a crystal's potential in the slab strays from its bulk's by over 0.15 eV somewhere, so the slab may be too short.", "r²SCAN": 0.653, "PBEsol": 0.622, "LAK": 0.703}, {"member": "asymmetric 61.9° boundary (1 -5 5)/(-7 -1 1) (Σ17)", "r²SCAN": 0.752, "PBEsol": 0.721, "LAK": 0.792}], "agreement": {"margin": 0.03, "all methods": {"on_each_member's_sign": {"agree": 24, "disagree": 0}, "on_each_pair's_order": {"agree": 220, "disagree": 0, "too_close_to_tell": 56}}, "PBEsol against r²SCAN": {"on_each_member's_sign": {"agree": 24, "disagree": 0}, "on_each_pair's_order": {"agree": 225, "disagree": 0, "too_close_to_tell": 51}, "mean_difference": -0.031, "mean_absolute_difference_as_percent_of_the_mean_size": 4.2, "mean_absolute_difference_in_changes_between_members_as_percent_of_their_mean_size": 3.8}, "LAK against r²SCAN": {"on_each_member's_sign": {"agree": 24, "disagree": 0}, "on_each_pair's_order": {"agree": 223, "disagree": 0, "too_close_to_tell": 53}, "mean_difference": 0.0465, "mean_absolute_difference_as_percent_of_the_mean_size": 6.2, "mean_absolute_difference_in_changes_between_members_as_percent_of_their_mean_size": 6.1}}}, {"quantity": "the energy, in J/m²", "methods_and_checks": ["Plane-wave DFT, of one flat boundary in a small repeat, which r²SCAN relaxed from learned potentials' proposals. A resistance is from the Landauer transmission, and leaves out the perfect crystals' ballistic one. We found no usable measurement of the resistance of a boundary or fault in such a compound. On elemental metals' clean boundaries this method missed its lab check, as in earlier studies, since real polycrystals resisted up to several times as much. These energies haven't been compared with measurements."], "members": [{"member": "asymmetric 21.8° boundary (1 -5 3)/(1 -17 5) (Σ21)", "note": "Atoms in the middle between the two boundaries lie up to 0.2 Å from the crystal's sites, so the junction is strained where it meets the perfect crystals, and a longer cell may give other values. In r²SCAN and PBEsol: a crystal's potential in the slab strays from its bulk's by over 0.15 eV somewhere, so the slab may be too short.", "r²SCAN": 1.35, "PBEsol": 1.27, "RPBE": 1.11}, {"member": "asymmetric 22.6° boundary (13 -11 3)/(7 13 -9) (Σ13)", "r²SCAN": 1.31, "PBEsol": 1.22, "RPBE": 1.08}, {"member": "asymmetric 26.5° boundary (7 -12 4)/(-13 -6 2) (Σ19)", "note": "In r²SCAN another form, within 0.02 J/m² of this one, resists 7% more.", "r²SCAN": 1.04, "PBEsol": 0.97, "RPBE": 0.86}, {"member": "asymmetric 27.8° boundary (2 -8 7)/(-10 4 1) (Σ13)", "note": "In r²SCAN another form, within 0.01 J/m² of this one, resists 5% less.", "r²SCAN": 1.36, "PBEsol": 1.26, "RPBE": 1.12}, {"member": "asymmetric 33.6° boundary (-2 -13 5)/(-3 -3 2) (Σ33)", "r²SCAN": 1.29, "PBEsol": 1.21, "RPBE": 1.06}, {"member": "asymmetric 35.4° boundary (1 -4 1)/(-11 -4 5) (Σ27)", "r²SCAN": 1.37, "PBEsol": 1.28, "RPBE": 1.13}, {"member": "asymmetric 38.8° boundary (-8 -11 10)/(16 -5 -2) (Σ95)", "note": "In r²SCAN another form, within 0.02 J/m² of this one, resists 6% more.", "r²SCAN": 1.27, "PBEsol": 1.17, "RPBE": 1.04}, {"member": "asymmetric 40.5° boundary (5 -14 3)/(-5 -13 6) (Σ23)", "r²SCAN": 1.38, "PBEsol": 1.3, "RPBE": 1.14}, {"member": "asymmetric 41.0° boundary (1 -11 7)/(3 -3 1) (Σ57)", "note": "In r²SCAN another form, within 0.01 J/m² of this one, resists 18% less.", "r²SCAN": 1.41, "PBEsol": 1.32, "RPBE": 1.16}, {"member": "asymmetric 43.1° boundary (3 -15 5)/(13 -9 3) (Σ37)", "note": "In PBEsol: a crystal's potential in the slab strays from its bulk's by over 0.15 eV somewhere, so the slab may be too short.", "r²SCAN": 1.38, "PBEsol": 1.27, "RPBE": 1.14}, {"member": "asymmetric 43.2° boundary (5 -8 4)/(-10 -2 1) (Σ35)", "note": "Atoms in the middle between the two boundaries lie up to 0.3 Å from the crystal's sites, so the junction is strained where it meets the perfect crystals, and a longer cell may give other values. In r²SCAN another form, within 0.03 J/m² of this one, resists 11% less. In r²SCAN and PBEsol: a crystal's potential in the slab strays from its bulk's by over 0.15 eV somewhere, so the slab may be too short.", "r²SCAN": 1.22, "PBEsol": 1.13, "RPBE": 1.01}, {"member": "asymmetric 44.4° boundary (1 -11 5)/(-1 -1 1) (Σ21)", "r²SCAN": 1.31, "PBEsol": 1.22, "RPBE": 1.08}, {"member": "asymmetric 45.0° boundary (4 -4 1)/(-1 -14 10) (Σ99)", "note": "In r²SCAN another form, within 0.04 J/m² of this one, resists 6% less.", "r²SCAN": 1.38, "PBEsol": 1.29, "RPBE": 1.14}, {"member": "asymmetric 46.4° boundary (12 -11 5)/(16 -3 -5) (Σ29)", "note": "In r²SCAN and PBEsol: a crystal's potential in the slab strays from its bulk's by over 0.15 eV somewhere, so the slab may be too short.", "r²SCAN": 1.27, "PBEsol": 1.2, "RPBE": 1.05}, {"member": "asymmetric 46.8° boundary (1 -12 8)/(14 -3 2) (Σ19)", "note": "In r²SCAN another form, within 0.04 J/m² of this one, resists 10% less.", "r²SCAN": 1.4, "PBEsol": 1.3, "RPBE": 1.15}, {"member": "asymmetric 48.2° boundary (5 -7 1)/(-1 -1 1) (Σ15)", "note": "In PBEsol: a crystal's potential in the slab strays from its bulk's by over 0.15 eV somewhere, so the slab may be too short.", "r²SCAN": 1.3, "PBEsol": 1.21, "RPBE": 1.07}, {"member": "asymmetric 48.6° boundary (2 -5 0)/(-14 -1 8) (Σ87)", "r²SCAN": 1.44, "PBEsol": 1.33, "RPBE": 1.18}, {"member": "asymmetric 48.9° boundary (1 -4 0)/(-10 -2 7) (Σ51)", "note": "In r²SCAN another form, within 0.02 J/m² of this one, resists 7% more.", "r²SCAN": 1.28, "PBEsol": 1.18, "RPBE": 1.04}, {"member": "asymmetric 50.1° boundary (2 -3 0)/(-2 8 -7) (Σ39)", "note": "In r²SCAN another form, within 0.01 J/m² of this one, resists 9% more. In PBEsol: a crystal's potential in the slab strays from its bulk's by over 0.15 eV somewhere, so the slab may be too short.", "r²SCAN": 1.35, "PBEsol": 1.25, "RPBE": 1.1}, {"member": "asymmetric 51.7° boundary (6 -8 5)/(2 0 -1) (Σ25)", "note": "Atoms in the middle between the two boundaries lie up to 0.2 Å from the crystal's sites, so the junction is strained where it meets the perfect crystals, and a longer cell may give other values. In r²SCAN another form, within 0.02 J/m² of this one, resists 11% less. In r²SCAN and PBEsol: a crystal's potential in the slab strays from its bulk's by over 0.15 eV somewhere, so the slab may be too short.", "r²SCAN": 1.22, "PBEsol": 1.13, "RPBE": 1.0}, {"member": "asymmetric 52.2° boundary (3 -4 0)/(2 -11 10) (Σ75)", "note": "Atoms in the middle between the two boundaries lie up to 0.2 Å from the crystal's sites, so the junction is strained where it meets the perfect crystals, and a longer cell may give other values. In r²SCAN another form, within 0.02 J/m² of this one, resists 8% less. In r²SCAN, PBEsol and LAK: a crystal's potential in the slab strays from its bulk's by over 0.15 eV somewhere, so the slab may be too short.", "r²SCAN": 1.31, "PBEsol": 1.22, "RPBE": 1.08}, {"member": "asymmetric 52.2° boundary (5 -11 3)/(-5 -9 7) (Σ31)", "note": "Atoms in the middle between the two boundaries lie up to 0.2 Å from the crystal's sites, so the junction is strained where it meets the perfect crystals, and a longer cell may give other values. In r²SCAN another form, within 0.02 J/m² of this one, resists 9% less. In r²SCAN and PBEsol: a crystal's potential in the slab strays from its bulk's by over 0.15 eV somewhere, so the slab may be too short.", "r²SCAN": 1.28, "PBEsol": 1.19, "RPBE": 1.05}, {"member": "asymmetric 54.0° boundary (-2 -11 8)/(-4 -1 2) (Σ63)", "note": "Atoms in the middle between the two boundaries lie up to 0.2 Å from the crystal's sites, so the junction is strained where it meets the perfect crystals, and a longer cell may give other values. In r²SCAN, PBEsol and LAK: a crystal's potential in the slab strays from its bulk's by over 0.15 eV somewhere, so the slab may be too short.", "r²SCAN": 1.19, "PBEsol": 1.1, "RPBE": 0.97}, {"member": "asymmetric 61.9° boundary (1 -5 5)/(-7 -1 1) (Σ17)", "r²SCAN": 1.22, "PBEsol": 1.12, "RPBE": 1.0}], "agreement": {"margin": 0.03, "all methods": {"on_each_member's_sign": {"agree": 24, "disagree": 0}, "on_each_pair's_order": {"agree": 193, "disagree": 0, "too_close_to_tell": 83}}, "PBEsol against r²SCAN": {"on_each_member's_sign": {"agree": 24, "disagree": 0}, "on_each_pair's_order": {"agree": 201, "disagree": 0, "too_close_to_tell": 75}, "mean_difference": -0.0913, "mean_absolute_difference_as_percent_of_the_mean_size": 7.0, "mean_absolute_difference_in_changes_between_members_as_percent_of_their_mean_size": 11.8}, "RPBE against r²SCAN": {"on_each_member's_sign": {"agree": 24, "disagree": 0}, "on_each_pair's_order": {"agree": 195, "disagree": 0, "too_close_to_tell": 81}, "mean_difference": -0.232, "mean_absolute_difference_as_percent_of_the_mean_size": 17.8, "mean_absolute_difference_in_changes_between_members_as_percent_of_their_mean_size": 17.7}}}]}